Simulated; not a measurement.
{"formula": "CmBr2", "space_group": "P6_3/mmc", "property": "relaxed structure and formation energy", "method": {"name": "r²SCAN+rVV10", "program": "dft", "known_error": "On compounds of Pa to Cm in our tests, with or without rVV10, it missed over 50 measured formation enthalpies by 0.07 to 0.08 eV per atom and 147 volumes by 2.2% on average."}, "notes": ["DFT took every step of the relaxation. No distortion of lower symmetry was looked for, except any that an order of spins or orbitals brings, so the crystal may be unstable against one.", "The values with spin–orbit coupling rest on a further run, with no atom moved and the spins started along c. All the others leave it out. With Pa to Cm we haven't tested the coupling's effect on the formation energy against measurement, and it can differ much between functionals and between programs.", "The hull is built from a list of measured and predicted phases of these elements, in the same method. Most of those were relaxed by a learned potential and then loosely by DFT, which in a few left the potential's cell as it was.", "In our tests the cohesive energies of Th to Cm missed by up to 1 eV per atom.", "The density takes Cm's mass number as 247.", "Nearly all the compounds of Cm from which the hull is built are copies of like elements' compounds, so a missing competing phase is likelier than usual.", "Curium has no stable isotope, so this crystal is radioactive.", "r²SCAN+rVV10 can choose the wrong magnetic order, or give one to a crystal that really has none."], "caution": "Some of these results are doubtful; see the notes after them.", "structure": {"cell": {"a": 3.877, "c": 13.989}, "sites": [["Cm", "2b", 0, 0, 0.25], ["Br", "4f", "1/3", "2/3", 0.1119]], "relaxed_in": "r²SCAN+rVV10", "before_relaxation": {"source": "a guess, made by putting other elements into another crystal's structure, with its cell estimated from like compounds, by learned potentials and a fit to DFT's volumes", "space_group": "P6_3/mmc", "cell": {"a": 3.867, "c": 15.136}, "sites": [["Cm", "2b", 0, 0, 0.25], ["Br", "4f", "1/3", "2/3", 0.125]]}}, "values": {"formation_energy_eV_per_atom": -1.834, "energy_above_hull_meV_per_atom": 0, "cohesive_energy_eV_per_atom": 4.2, "band_gap_eV": 0.48, "gap_is_direct": false, "least_direct_gap_eV": 0.73, "density_g_per_cm3": 7.42, "volume_Å3_per_atom": 30.35, "magnetic_order": "antiferromagnetic", "kind_of_order_is_decided_in_this_method": false, "net_moment_μB_per_formula_unit": 0.0, "formation_energy_with_spin_orbit_eV_per_atom": -1.81, "band_gap_with_spin_orbit_eV": 0.47, "dimensions_of_bonding": 2, "is_polar": false, "nearest_neighbours_Å": {"Cm–Br": 2.96}, "neighbours": {"Cm": "6 Br at 2.96 Å [CmBr₆ trigonal prism]", "Br": "3 Cm at 2.96 Å"}, "shortest_distances_of_other_pairs_Å": {"Cm–Cm": 3.88}, "lowest_mixture_of_other_formulas": [{"formula": "Cm2Br5", "space_group": "P2_1/m", "share_of_atoms": 0.933, "formation_energy_eV_per_atom": -1.964, "structure_is_by_analogy": true}, {"formula": "Cm", "share_of_atoms": 0.067}], "energy_above_that_mixture_meV_per_atom": -1}, "notes_on_the_results": {"notes": ["Through its 6 Br, Cm shares edges with 6 Cm.", "The strongest bonds, judged by their lengths, form layers, and the shortest contact between those is Br–Br at 3.85 Å.", "The formation energy is relative to antiferromagnetic distorted double hcp Cm and solid Br₂.", "Another structure of this formula, one built by analogy with a form of NdI₂, in space group I4/mmm, lies 109 meV per atom above the crystal.", "Not all of this formula's structures in our list were calculated, and another may lie nearer to the crystal in energy than the one that is 109 meV per atom higher.", "The relaxed crystal is itself among the listed phases, one built by analogy with a form of LaBr₂.", "The magnetic order is undecided, since the lowest states are too close to rank with confidence.", "The gap depends on the order: in r²SCAN+rVV10 and on the same k-points, another state, with a net moment of 8.0 μB per formula unit, has a gap that is 0.24 eV narrower.", "The band gap is indirect, from H to A. The least direct gap lies at A.", "In r²SCAN+rVV10, a gap as narrow as this crystal's is often half the real one, or less."]}, "run_times": {"relaxation_and_ground_state": ["r²SCAN+rVV10 single point, 9 runs (6 atoms, spin-polarised): from 25 s (243 k-points, light settings) to 78 s (400 k-points) on 4 vCPUs (Intel Xeon), summing to 5.8 min.", "r²SCAN+rVV10 single point, 10 runs (spin-polarised, light settings): from 16 s (12 atoms, 96 k-points) to 58 s (24 atoms, 64 k-points) on 16 vCPUs (Intel Xeon), summing to 5.0 min.", "r²SCAN+rVV10 relaxation, 4 runs (6 atoms, spin-polarised): from 12 s (300 k-points, 2 steps) to 49 s (128 k-points, 9 steps) on 16 vCPUs (Intel Xeon), summing to 1.9 min.", "r²SCAN+rVV10 single point with band energies (6 atoms, 300 k-points, bands at 80 k-points, spin-polarised): 28 s on 16 vCPUs (Intel Xeon).", "r²SCAN+rVV10 single point with band energies, 2 runs (6 atoms, spin-polarised): 58 s (300 k-points, bands at 6 k-points) and 95 s (98 k-points, bands at 9 k-points) on 4 vCPUs (Intel Xeon).", "r²SCAN+rVV10+SOC single point with band energies (6 atoms, 98 k-points, bands at 9 k-points): 7.4 min on 4 vCPUs (Intel Xeon).", "Together these used 3.0 vCPU-hours."]}}